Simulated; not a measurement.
{"formula": "C15H12ClN3O5", "space_group": "P2_1", "property": "effective masses", "method": {"name": "r²SCAN+rVV10 without spin–orbit coupling or phonons, as the bare bands' conductivity masses, averaged over each edge's carriers at 300 K", "program": "The DFT code and BoltzTraP2 26.3.1"}, "notes": ["A carrier's mass is the harmonic mean over directions.", "The distance to the next band is the least at one k-point, among the states within 0.1 eV of the edge.", "Values are capped at 50 mₑ. A heavier mass is only rough, and the interpolation's noise can make it far too light.", "Coordinates of k are in the reciprocal axes of the conventional cell."], "caution": "The crystal's structure or ground state is in some doubt; see the notes after the results.", "structure": {"cell": {"a": 4.729, "b": 6.033, "c": 24.817, "beta": 94.97}, "sites": [["C", "2a", -0.0067, 0, 0.4048], ["C", "2a", 0.013, 0.7694, 0.3229], ["C", "2a", 0.0829, 0.1781, 0.4372], ["C", "2a", 0.1177, 0.958, 0.3568], ["C", "2a", 0.1564, 0.2302, 0.1899], ["C", "2a", 0.2192, 0.4264, 0.9758], ["C", "2a", 0.2255, 0.4377, 0.2154], ["C", "2a", 0.2965, 0.3141, 0.4208], ["C", "2a", 0.295, 0.1589, 0.1456], ["C", "2a", 0.3466, 0.7213, 0.9213], ["C", "2a", 0.3316, 0.0976, 0.3412], ["C", "2a", 0.4216, 0.277, 0.373], ["C", "2a", 0.4491, 0.003, 0.853], ["C", "2a", 0.4252, 0.5724, 0.1917], ["C", "2a", 0.5074, 0.7926, 0.876], ["H", "2a", -0.0111, 0.2112, 0.4747], ["H", "2a", 0.0494, 0.9135, 0.7254], ["H", "2a", -0.0049, 0.4502, 0.9631], ["H", "2a", 0.174, 0.3918, 0.5835], ["H", "2a", 0.2676, 0.2507, 0.9797], ["H", "2a", 0.243, -0.0027, 0.1288], ["H", "2a", 0.2699, 0.5137, 0.0138], ["H", "2a", 0.2982, 0.1098, 0.8708], ["H", "2a", 0.4116, 0.7068, 0.2981], ["H", "2a", 0.428, 0.07, 0.3037], ["H", "2a", 0.4139, 0.887, 0.6389], ["H", "2a", 0.4803, 0.7324, 0.2092], ["O", "2a", 0.0934, 0.4047, 0.8134], ["O", "2a", 0.1889, 0.6461, 0.753], ["O", "2a", 0.1848, 0.8415, 0.9432], ["O", "2a", 0.2248, 0.1853, 0.6751], ["O", "2a", 0.3913, 0.5085, 0.9348], ["N", "2a", 0.0518, 0.5858, 0.7913], ["N", "2a", 0.1137, 0.5003, 0.2609], ["N", "2a", 0.1969, 0.6889, 0.2886], ["Cl", "2a", 0.4159, 0.5352, 0.4614]], "relaxed_in": "r²SCAN+rVV10", "starting_structure": "a measured one from the Crystallography Open Database"}, "values": {"electron_mass_mₑ": 3.6, "electron_masses_by_direction_mₑ": {"along a": 1.6, "along b": 5.1, "normal to the ab plane": "over 50"}, "electron_density_of_states_mass_mₑ": 4.2, "effective_density_of_conduction_states_at_300_K_per_cm3": 2.2e+20, "conduction_bottom_at": "zone-boundary point k = (0.5, 0.5, −0.5)", "distance_to_the_next_conduction_band_eV": 0.0, "hole_mass_mₑ": 4.8, "hole_masses_by_direction_mₑ": {"along a": 1.6, "normal to the ab plane": "over 50", "along b": "over 50"}, "hole_density_of_states_mass_mₑ": 7.5, "effective_density_of_valence_states_at_300_K_per_cm3": 5.2e+20, "valence_top_at": "zone-boundary point k = (0.5, 0, −0.5)", "distance_to_the_next_valence_band_eV": 0.0}, "ground_state": {"method": "r²SCAN+rVV10", "program": "dft", "energy_above_hull_meV_per_atom": 358, "magnetic_order": "none"}, "notes_on_the_results": {"notes": ["Electrons, whose edge lies at the zone-boundary point k = (0.5, 0.5, −0.5): 1.56 mₑ along a, 5.09 along b and over 100000 normal to the ab plane, with a harmonic mean of 3.58. Their density-of-states mass, with all bands and valleys, is 4.23 mₑ. Two bands meet at the edge, to within 5 meV.", "Holes, whose edge lies at the zone-boundary point k = (0.5, 0, −0.5): 1.65 mₑ along a, 93 normal to the ab plane and 150 along b, with a harmonic mean of 4.82. Their density-of-states mass, with all bands and valleys, is 7.52 mₑ. At the edge's own wavevector, the next band lies 0.03 eV lower. Among the states within 0.1 eV of the edge, that vertical distance falls to zero.", "The remaining notes are on the crystal's structure and ground state.", "In our tests on crystals of molecules, so narrow a gap in r²SCAN+rVV10 was typically 25 to 40% narrower than HSE06's, which may itself be too narrow."], "on_the_method": {"known_error": "We have no test on crystals of molecules or on bands as narrow as its electrons' and holes', whose masses depend strongly on the functional, and whose real carriers often hop as small polarons."}}, "run_times": {"this_property": ["r²SCAN+rVV10 single point with band energies, 6 runs (72 atoms, 18 k-points): from 16 s (bands at 1 k-point) to 6.1 min (bands at 320 k-points) on 16 vCPUs (Intel Xeon), summing to 13 min.", "BoltzTraP2, band interpolation and Boltzmann transport (72 atoms, 4 bands, 102 irreducible k-points): 2 s on 4 vCPUs (AMD EPYC).", "Together these used 3.4 vCPU-hours."]}}